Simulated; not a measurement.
{"formula": "Au", "space_group": "P6_3/mmc", "property": "plasma frequency and Fermi velocity", "method": {"name": "r²SCAN", "program": "The DFT code and BoltzTraP2 26.3.1", "known_error": "In our tests on 28 metals, its plasma frequencies missed the measured ones by 13% in the median and were mostly too high, most of all in the magnets Fe and FeSn, at 1.7 and 2.6 times the measured."}, "notes": ["BoltzTraP2 interpolated the bands from 448 irreducible k-points. The sums over the Fermi surface are at 300 K, without spin–orbit coupling. The plasma frequency is Drude's, unscreened. All electrons are taken to have one mean free path λ, which isn't calculated. Correlations that make electrons heavier are left out."], "structure": {"cell": {"a": 2.887, "c": 4.868}, "sites": [["Au", "2c", "1/3", "2/3", 0.25]], "relaxed_in": "r²SCAN", "starting_structure": "a calculated one from the Open Quantum Materials Database"}, "values": {"plasma_frequency_eV": 9.16, "rms_fermi_velocity_1e5_m_per_s": 14.3, "resistivity_times_mean_free_path_1e-16_ohm_m2": 8.42, "lowest_plasma_frequency_eV": 9.13, "highest_plasma_frequency_eV": 9.17, "resistivity_times_mean_free_path_along_best_axis_1e-16_ohm_m2": 8.23, "resistivity_times_mean_free_path_along_worst_axis_1e-16_ohm_m2": 8.81}, "measured": ["Measured on Au (Fm-3m): plasma energy 8.45 eV (Drude fit to optical data).", "Measured on Au (Fm-3m): plasma energy 8.6 eV (Drude model)."], "ground_state": {"method": "r²SCAN", "program": "dft", "energy_above_hull_meV_per_atom": 4, "magnetic_order": "none"}, "notes_on_the_results": {"notes": ["The plasma frequency is 9.17 eV in the ab plane and 9.13 along c, with a root mean square of 9.16. On their own k-mesh, these sums have 0.28 states per eV and atom at the Fermi level.", "The resistivity times λ is 8.23 × 10⁻¹⁶ Ω m² in the ab plane and 8.81 along c, with a harmonic mean of 8.42.", "The remaining notes are on the crystal's structure and ground state.", "r²SCAN puts another form of this element lower, and its energy above the hull is measured from that."]}, "run_times": {"this_property": ["r²SCAN single point with band energies, 3 runs (2 atoms, 1,568 k-points): from 6 s (bands at 320 k-points) to 7 s (bands at 448 k-points) on 4 vCPUs (AMD EPYC), summing to 20 s.", "BoltzTraP2, band interpolation and Boltzmann transport, 2 runs (2 atoms, 2 bands): 7 s (180 irreducible k-points) and 8 s (448 irreducible k-points) on 4 vCPUs (AMD EPYC).", "Together these used 2.3 vCPU-minutes."]}}